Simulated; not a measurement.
{"formula": "Fe4RuIr3", "space_group": "I4/mmm", "property": "electric field gradients and quadrupole couplings", "method": {"name": "r²SCAN", "program": "dft", "known_error": "These runs use the DFT code's usual PAW data, as the ground state did."}, "notes": ["The gradients are for atoms at rest. Vzz is the tensor's principal value of largest size. A coupling is the size of eQVzz/h, for the isotope's tabulated quadrupole moment Q (Stone, IAEA, INDC(NDS)-0833, 2021). A site's number counts its element's sites in the structure's order.", "Spin–orbit coupling is left out, which can move the gradients at and beside Ir. In our tests it moved some heavy elements' by next to nothing, and Bi's in Bi₂Se₃ by over half.", "The gradients are those of the magnetic state, whose order, uneven filling of the orbitals or slight distortion can give a site a gradient or an asymmetry that the structure's symmetry forbids. Where it makes a site's atoms differ, the largest is given. An NQR line leaves out the hyperfine field of that order, which would split it.", "The remaining notes are on the crystal's structure and ground state.", "r²SCAN puts the magnetic metals Cr, Fe and Co too low in energy beside many of their compounds, so one that has been made can seem unstable, most of all where that element is among its competing phases.", "r²SCAN can give a metal moments that are too large, or that the real one lacks, and can choose the wrong order."], "caution": "Some of these results are doubtful; see the notes after them.", "structure": {"cell": {"a": 4.215, "c": 11.933}, "sites": [["Fe", "8g", 0, 0.5, 0.1236], ["Ru", "2a", 0, 0, 0], ["Ir", "2b", 0, 0, 0.5], ["Ir", "4e", 0, 0, 0.25]], "relaxed_in": "r²SCAN", "starting_structure": "a calculated one from the Alexandria database"}, "values": {"sites": {"Fe": {"Vzz_1e21_V_per_m2": -0.13, "asymmetry": 0.99}, "Ru": {"Vzz_1e21_V_per_m2": 0.1, "asymmetry": 0.0, "isotope": "101Ru", "quadrupole_coupling_size_MHz": 1.13, "highest_NQR_line_MHz": 0.34}, "Ir1": {"Vzz_1e21_V_per_m2": 4.22, "asymmetry": 0.0, "Vzz_axis": "along c", "isotope": "191Ir", "quadrupole_coupling_size_MHz": 83.2, "highest_NQR_line_MHz": 41.6}, "Ir2": {"Vzz_1e21_V_per_m2": -2.14, "asymmetry": 0.0, "Vzz_axis": "along c", "isotope": "191Ir", "quadrupole_coupling_size_MHz": 42.3, "highest_NQR_line_MHz": 21.1}}}, "ground_state": {"method": "r²SCAN", "program": "dft", "energy_above_hull_meV_per_atom": 7, "magnetic_order": "antiferromagnetic"}, "notes_on_the_results": {"notes": ["By Löwdin's projections in the DFT code, Ir1's d orbitals hold 8.10 electrons, and dxy + dx²−y² − (dxz + dyz)/2 − dz² is +0.01, with z along the axis of Vzz; Ir2's d orbitals hold 8.12 electrons, and dxy + dx²−y² − (dxz + dyz)/2 − dz² is 0.00, with z along the axis of Vzz. These counts move charge from anions to cations, so they compare only between sites with like neighbours, and to about 0.03 electron. A positive imbalance makes Vzz more positive, but uneven p orbitals, which aren't counted, often outweigh it.", "The gradient at Ir1 and Ir2 is less sure than the known error says.", "At Fe and Ru, a coarser mesh of k-points may change the gradient by up to a quarter, or by 0.04 × 10²¹ V/m² where it is small.", "Where the asymmetry is near 1, Vzz's sign and axis say little.", "The remaining notes are on the crystal's structure and ground state.", "The crystal's relaxation moved far from the starting structure."]}, "run_times": {"this_property": ["r²SCAN single point with electric field gradients (16 atoms, 968 k-points, spin-polarised): 1.8 min on 16 vCPUs (Intel Xeon).", "r²SCAN single point with electric field gradients on a coarser k-mesh as a check (16 atoms, 432 k-points, spin-polarised): 1.8 min on 4 vCPUs (Intel Xeon).", "r²SCAN single point (16 atoms, 432 k-points, spin-polarised): 30 s on 16 vCPUs (Intel Xeon).", "Together these used 44 vCPU-minutes."]}}